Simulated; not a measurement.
{"formula": "Sr2Ir3O8", "space_group": "C2/m", "property": "orbital make-up of the electronic states", "method": {"name": "r²SCAN, with Löwdin's projections of the states", "program": "our DFT code", "known_error": "In our tests on 61 crystals, our DFT code and VASP agreed within 0.05 eV on a centre and 1 point on a share nine times in ten, but another choice of orbitals often changes a share by 10 to 60% of itself, and typically moves a centre by 0.1 eV, or by 0.3 for an early metal's d and 0.7 for a metal's p."}, "notes": ["Our DFT code projects the states on free atoms' orbitals, made orthogonal by Löwdin's method, and our own script averages over energy, so counts and shares are approximate.", "A shell's centre is the mean energy of the middle 80% of its filled states, over all its element's atoms, and its marks are the means around their 10% and 90% points. Its count includes its share of the bonds, so a formally empty shell has one too.", "What a shell has below the lowest energy that is counted, as in the 2s bands of N, O and F, is left out, so its count can be short.", "Energies are from the valence-band top, and states are counted down to −12 eV. A shell may have gaps between its marks, so its centre is a mean and needn't be a level. Weight in a distant band can pull a mark far out, and the centre too.", "The shares of the highest filled and the lowest empty state are means over any states that are degenerate with them. Those within 0.3 eV can differ, since a flatter band nearby can outweigh that state.", "The rest of the states lies in shells that aren't named, such as most elements' outer s, or in no orbital, as between the atoms. Most metals' empty p shells aren't projected on, so their neighbours' counts and shares take in part of that weight.", "The empty d shell of Sr is projected on for the shares, and not for the counts.", "The d shell of Sr is wide enough to take in part of the neighbours' states, so its weight in the filled states can be too high.", "These states are calculated without spin–orbit coupling, which would split Ir 5d, and could mix or swap the make-up of the band edges.", "The remaining notes are on the crystal's structure and ground state.", "The ground state's two gaps alone don't show whether spin–orbit coupling has inverted the bands.", "The magnetic orders were compared without spin–orbit coupling, which is strong on Ir, and can change which is lowest.", "r²SCAN can choose the wrong magnetic order, or give one to a crystal that really has none."], "caution": "The crystal's structure or ground state is in some doubt; see the notes after the results.", "structure": {"cell": {"a": 11.358, "b": 6.361, "c": 5.391, "beta": 110.76}, "sites": [["Sr", "4i", 0.2801, 0, 0.8325], ["Ir", "2a", 0, 0, 0], ["Ir", "4h", 0, 0.2546, 0.5], ["O", "4i", 0.0918, 0, 0.4088], ["O", "4i", 0.4013, 0, 0.5409], ["O", "8j", 0.097, 0.2189, 0.8868]], "relaxed_in": "r²SCAN", "starting_structure": "a calculated one from the Alexandria database"}, "values": {"filled_shells": {"Ir 5d": {"electrons_per_atom": 6.7, "centre_eV": -3.38, "lower_mark_eV": -7.2, "upper_mark_eV": -0.5}, "O 2p": {"electrons_per_atom": 5.0, "centre_eV": -4.6, "lower_mark_eV": -7.1, "upper_mark_eV": -1.7}}, "shares_within_0.3_eV_of_the_valence_band_top_percent": {"Ir 5d": 56, "O 2p": 39, "Sr 4d": 1, "the rest": 3}, "shares_within_0.3_eV_of_the_conduction_band_bottom_percent": {"Ir 5d": 60, "O 2p": 36, "Sr 4d": 2, "the rest": 3}, "shares_of_the_highest_filled_state_percent": {"Ir 5d": 54, "O 2p": 43, "Sr 4d": 1, "the rest": 2}, "shares_of_the_lowest_empty_state_percent": {"Ir 5d": 61, "O 2p": 35, "Sr 4d": 2, "the rest": 3}}, "ground_state": {"method": "r²SCAN", "program": "our DFT code", "energy_above_hull_meV_per_atom": 27, "magnetic_order": "antiferromagnetic"}, "notes_on_the_results": {"notes": ["The remaining notes are on the crystal's structure and ground state.", "In its magnetic order, a distortion strains the crystal by up to 0.9% and shifts atoms by up to 0.04 Å, which is averaged out in the structure that is given.", "Without a U, the gap in r²SCAN of a compound with moments on an open d shell can be several times too narrow."]}, "run_times": {"this_property": ["Our DFT code, r²SCAN single point with density of states, 2 runs (26 atoms, 100 k-points, 504-point k-mesh for the density of states, spin-polarised): 82 s to 1.8 min each on 16 vCPUs (AMD EPYC).", "Of these, the runs added for the analysis of the shells (methods run: r²SCAN) used 22 vCPU-minutes.", "Of these, the runs added for the analysis of the band edges (methods run: r²SCAN) used 29 vCPU-minutes.", "A calculation may also rest on runs that weren't added for it."]}}